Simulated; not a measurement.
{"material": "amorphous C₆₀Si₃₁H₉ at 2.423 g/cm³", "nominal_atomic_percent": {"C": 60.0, "H": 9.0, "Si": 31.0}, "how_its_cells_were_made": "Learned potentials (NEPs) cooled 6 melts of about 110 atoms (starting temperature 3800 to 4000 K) at 8.2 to 35 K/ps, at the stated density. Of several coolings of each, the amorphous one of lowest energy was annealed by the learned potential PET-MAD. The amorphous ones were 4 from NEP89 and 2 from the NEP fitted to PBEsol. VASP, in r²SCAN+rVV10 without spin, then relaxed each glass's atoms at 0 K. Springs hindered gas molecules from forming while it was hot. The density is an input. So fast a quench leaves far more dangling bonds than a real film has, and the composition may really crystallise or unmix.", "cell": "Number 6 of 6. One cell's values scatter about the glass's.", "atoms_in_the_cell": {"C": 66, "H": 10, "Si": 34}, "structure": {"method": "A learned potential's quench, last relaxed in r²SCAN+rVV10 by our DFT code.", "cubic_cell_side_angstrom": 10.64, "positions_angstrom": {"C": [[1.4, 9.15, 8.02], [1.97, 8.55, 3.11], [0.39, 5.0, 6.74], [6.72, 1.94, 5.59], [5.79, 1.86, 4.56], [0.37, 1.23, 1.38], [6.43, 8.51, 5.61], [6.22, 2.16, 6.88], [3.03, 10.05, 5.52], [7.13, 1.9, 7.97], [3.72, 5.55, 7.72], [7.58, 8.28, 6.58], [4.8, 3.32, 8.4], [1.11, 7.49, 3.02], [8.58, 9.26, 5.99], [8.56, 2.49, 7.57], [0.98, 3.33, 3.31], [9.37, 6.69, 7.44], [8.5, 0.43, 9.93], [1.4, 9.79, 3.62], [9.06, 10.38, 6.54], [1.8, 10.37, 4.79], [7.31, 1.28, 10.42], [6.06, 9.08, 8.4], [3.03, 2.95, 0.96], [4.07, 2.78, 6.04], [1.0, 0.87, 5.37], [2.03, 5.94, 1.33], [9.39, 3.48, 0.79], [5.17, 8.98, 6.04], [9.14, 0.29, 3.47], [6.2, 3.06, 1.77], [0.16, 7.4, 9.28], [3.37, 2.02, 3.83], [4.34, 4.57, 8.69], [1.35, 6.15, 2.51], [8.15, 6.83, 6.54], [7.26, 8.52, 8.04], [6.53, 9.18, 0.38], [4.35, 8.8, 3.75], [6.57, 1.95, 9.32], [5.69, 8.59, 3.34], [3.82, 8.41, 1.35], [2.6, 0.09, 10.39], [2.61, 3.05, 6.29], [9.96, 3.02, 10.07], [5.37, 2.55, 9.49], [0.14, 5.53, 5.43], [1.77, 4.91, 9.26], [4.23, 10.51, 7.6], [9.43, 7.54, 8.63], [8.34, 8.27, 8.97], [6.75, 8.59, 4.25], [3.22, 0.15, 6.71], [4.11, 9.23, 5.1], [4.52, 4.9, 10.18], [1.21, 7.63, 8.13], [5.12, 9.49, 7.37], [4.99, 2.77, 7.08], [3.37, 8.61, 2.73], [5.68, 5.65, 10.41], [9.96, 5.29, 7.76], [8.51, 1.59, 2.81], [4.45, 2.21, 4.8], [0.67, 8.24, 10.49], [5.53, 9.02, 9.81]], "H": [[5.14, 7.98, 9.84], [3.42, 1.09, 3.26], [2.42, 9.34, 7.75], [4.37, 5.9, 6.91], [6.16, 6.01, 9.48], [3.47, 4.65, 3.17], [7.35, 6.12, 6.8], [1.13, 1.53, 8.2], [4.3, 0.44, 8.52], [0.76, 9.58, 7.23]], "Si": [[2.04, 1.44, 0.68], [8.28, 9.28, 10.48], [10.22, 1.15, 10.25], [0.37, 7.2, 6.45], [8.77, 5.14, 0.15], [2.65, 4.62, 0.18], [10.16, 2.63, 2.28], [5.74, 8.04, 1.58], [9.8, 0.83, 5.21], [4.16, 10.0, 0.17], [6.27, 4.57, 3.04], [2.11, 4.49, 7.4], [8.52, 9.21, 4.1], [6.13, 0.28, 1.01], [10.02, 8.56, 1.15], [1.09, 9.95, 9.7], [2.43, 7.5, 0.37], [9.05, 3.85, 8.68], [1.89, 1.4, 6.94], [6.78, 5.94, 1.24], [9.0, 6.18, 4.95], [0.32, 4.99, 3.64], [7.86, 2.48, 1.1], [2.8, 3.41, 2.73], [8.55, 0.67, 8.05], [8.47, 2.61, 5.67], [4.85, 3.11, 0.5], [6.57, 1.58, 2.92], [0.01, 10.38, 2.46], [9.87, 7.56, 3.22], [2.63, 6.62, 8.82], [0.06, 5.53, 9.52], [1.76, 2.4, 4.69], [8.4, 4.28, 3.98]]}}, "density": {"method": "It's an input.", "g_per_cm3": 2.42}, "pressure": {"method": "The static pressure at that density, in r²SCAN+rVV10 by our DFT code.", "known_error": "It was within 1.5 GPa of VASP's in 19 films. It depends on the quench, and isn't a prediction of a deposited film's stress.", "gpa": 3.1}, "thermal_conductivity": {"method": "Calculated by the harmonic theory of Allen and Feldman, in r²SCAN+rVV10 without spin, by our plane-wave PAW DFT code. That relaxed the cell's atoms again at its volume, to 0.003 eV/Å, and found its force constants by perturbation theory, at 500 eV and the k-point (¼, ¼, ¼). They were interpolated to 4×4×4 wavevectors. The long-ranged forces of the Born charges are left out in this cell, where the filled and empty levels at that k-point, which may be a defect's, lie within 0.5 eV, and the levels there are smeared by 0.05 eV. A mode's diffusivity sums its couplings to the others by the heat flux, and we gave that sum's delta function a Gaussian's standard deviation of 1.9 meV, which is four spacings of the lower half of the modes. The modes have Bose–Einstein statistics, and the structure is frozen at every temperature. Anharmonicity, the long free paths of sound waves, any electrons' heat and a film's interfaces are left out.", "known_error": "It failed its check, and can read far too low. For 17 films of silicon nitride, silicon and carbon at room temperature, it gave a median 0.7 of the measured value, and 0.4 to 1.0 for eight in ten. It told them apart no better than one constant does. Hydrogenated silicon came out at a third of the measured value, and a bulk diamond-like carbon at under a tenth. Three carbon films read 0.8 to 1.5 at room temperature, and 0.4 to 0.9 at 100 K.", "cautions": ["Some of these results are doubtful; see the notes after them."], "at_300_k_w_per_m_k": 1.01, "along_x_y_and_z_at_300_k_w_per_m_k": [1.09, 0.746, 1.18], "by_temperature_w_per_m_k": {"100 K": 0.425, "150 K": 0.649, "200 K": 0.81, "250 K": 0.925, "300 K": 1.01, "400 K": 1.11, "500 K": 1.17, "600 K": 1.2}, "notes_on_the_results": {"cautions": ["In this cell, halving or doubling the Gaussian changes the value at 100 K by 16%."]}}, "run_times": ["r²SCAN+rVV10 relaxation, perturbation theory and Allen–Feldman sums in our DFT code (110 atoms): 523 s on 16 vCPUs (AMD EPYC)."]}